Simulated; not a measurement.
{"formula": "GeO2", "crystal": "rutile GeO2", "space_group": "P4_2/mnm", "property": "how much a point defect lowers the lattice thermal conductivity", "of": {"defect": "F on O's site", "site": "4f (0.3057, 0.3057, 0)", "charge": 1, "unpaired_electrons": 0, "guest's_distance_from_that_site_in_r²SCAN_Å": 0.01, "masses_amu": {"F": 19.0, "O": 16.0}, "1e20_per_cm3_as_percent_of_the_atoms": 0.094}, "series": ["Defects on O's site in rutile GeO2, at a charge of +1, as scatterers of heat", "F on O's site in rutile GeO2, at each charge, as a scatterer of heat", "F on O's site in different crystals, at a charge of +1, as a scatterer of heat"], "method": {"programs": "VASP 6.6.1 for the forces, phono3py 4.13 for three-phonon scattering and the Boltzmann equation, FourPhonon 1.3 for four-phonon scattering, and our own scripts for the sum over the three lowest branches, isotope scattering (by Tamura's formula), relaxations, force constants and T-matrix", "steps": ["The defect's spin and starting structure were taken from a separate search of ours in VASP, among several structures. By that search's energies in r²SCAN, set against HSE06's band edges, this is its stable charge for Fermi levels from 0 to 3.73 eV above the valence-band top, in a gap of 3.76 eV.", "It was relaxed in r²SCAN in supercells of 72 and 192 sites, and from r²SCAN's structure in HSE06 and in PBEsol in 72, each at that method's own lattice constants, in a uniform background charge. Its distances and stretching constants are given for the large supercell in r²SCAN, and for the small one in the other two.", "In each of those, force constants were calculated for the guest and its first neighbours, and for any far-moved or spin-bearing atoms and their neighbours, by moves of ±0.02 Å, with symmetry used for equivalent atoms. In r²SCAN's small supercell that was done for the nearest 17 atoms, out to about the second neighbours, and every method takes the outer ones' part from there. HSE06 and PBEsol take the change from the small supercell to the large one from r²SCAN. Further out, to about 8 Å, the change in the force constants comes from the defect's strain and the pure crystal's third-order constants.", "Each phonon's rate of scattering is the T-matrix's, which holds to all orders for one defect in an endless crystal (after Mingo and others, 2010). It's averaged over the defect's orientations, multiplied by the concentration, and added to the phonon's other rates. A rate that is given for a frequency is a weighted mean over the phonons within about 12% of it, each scaled to it as the fourth power (or within about 20% and as the square, for the pure crystal's). So near a sharp resonance it can be far from the rate at that very frequency. Mass and bonds interfere, so their separate parts don't add up to the whole. A resonance here is a frequency at which one scattering channel's phase shift rises through an odd multiple of π/2, where that channel scatters as strongly as it can. It may be sharp or very broad, and is counted only if the shift goes on by at least 0.1π before it falls back. The shifts are found with the crystal's spectrum smoothed over about 0.2% of its highest frequency, so a resonance that needs a sharper feature of that spectrum, such as a flat band's edge, isn't counted. In 200 tests on coarser grids of frequencies and wavevectors, 96% gave the same result within 3%. In the others the lowest resonance moved by up to 60%, or was found on only one grid.", "The pure crystal was relaxed in each method, at 0 K and with no thermal expansion. HSE06's was relaxed in r²SCAN with the hybrid's change in the forces and stress added, as found in a supercell of 72 atoms.", "Its harmonic force constants come from moving each atom by ±0.02 Å, in r²SCAN in a supercell of 192 atoms. HSE06's and PBEsol's are those, plus the method's own difference from r²SCAN in 72 atoms. Each supercell has one k-point, away from Γ, and a cutoff of 420 eV. The host's Ge has its d shell in the PAW core. The dipoles' long-range part has VASP's Born charges in PBEsol, and the electronic permittivity in r²SCAN from our DFT code. It's multiplied by 1.07 in HSE06 and 0.89 in PBEsol, as fitted to their distant force constants.", "Its third- and fourth-order constants were fitted to the forces in small, randomly shaken supercells, in r²SCAN and in PBEsol. HSE06 has no fit of its own. It takes r²SCAN's, with the third order multiplied by 0.98, the ratio of the two methods' cubic forces in one shaken supercell.", "The conductivity is the lattice's alone, with three-phonon, four-phonon and natural isotope scattering, and is a mean over directions unless one is named. Relaxation times were summed over a mesh of 5,625 wavevectors, except in the three lowest branches, which our own script summed over 6,000 distinct ones that crowd towards Γ. There the three- and four-phonon rates are interpolated, with the three-phonon ones near Γ calculated on meshes two and four times as fine. For longer waves than were calculated, both are taken to fall as the square of the frequency. What the full solution of the Boltzmann equation adds to the relaxation times' result was taken from a mesh of 1,053 wavevectors, and the tunnelling between branches was added."], "known_error": "This method missed our pass mark against measurements at 300 K. For 11 impurities that give few free carriers, r²SCAN's added thermal resistivity is typically off by a factor of 1.6, either way, where the mark was 1.5. The worst three are off by 2.5 to 3, and the conductivity itself typically by 22%. Of 21 pairs of their samples that differ clearly, 15 are in the right order. A twelfth impurity gave no result. No oxide is in that check. It's much worse for dopants that give free carriers. For five in Si, 3C-SiC and GaN, the measured added resistivity is typically four times r²SCAN's, and can be far more, probably because the carriers' own scattering is left out. So these values aren't those of a crystal with that many free carriers. The change in the force constants is cut off beyond the nearest atoms, in every method alike. Against r²SCAN's own forces for a frozen sound wave, on ten dopants, that put the bonds' part of the scattering off by about 10% in the middle of the acoustic band, and by a typical factor of 1.5 (2.7 at worst) at the lowest frequencies tested, either way. Against published calculations of 12 defects, r²SCAN's added resistivity is within 40% for nine. For three shallow dopants it's about two to four times smaller than theirs, which we haven't explained."}, "results": {"r²SCAN": {"mean_conductivity_at_300_K_without_free_carriers_W_per_m_K": {"pure": 53.2, "1e17 per cm³": 53.2, "1e18 per cm³": 53.2, "1e19 per cm³": 52.6, "1e20 per cm³": 48.4, "1e21 per cm³": 31.8}, "defects_per_cm3_that_lower_it_by": {"a tenth": 1.1e+20, "half": "over 1e21"}, "with_1e20_defects_per_cm3": {"fall_at_300_K_percent": 9.0, "added_thermal_resistivity_at_300_K_m_K_per_kW": 1.9, "conductivity_at_300_K_with_part_of_the_scattering_W_per_m_K": {"the change of mass alone": 53.1, "the change of the bonds alone": 48.7}, "other_conductivities_W_per_m_K": {"across c, at 300 K": {"pure": 44.8, "with_defects": 41.0}, "along c, at 300 K": {"pure": 69.9, "with_defects": 63.1}, "at 200 K": {"pure": 94.8, "with_defects": 80.8}, "at 400 K": {"pure": 36.8, "with_defects": 34.5}, "at 600 K": {"pure": 22.9, "with_defects": 22.0}, "with boundaries that limit free paths to 20 nm, at 300 K": {"pure": 15.3, "with_defects": 14.3}, "with boundaries that limit free paths to 100 nm, at 300 K": {"pure": 28.5, "with_defects": 25.7}, "with boundaries that limit free paths to 1000 nm, at 300 K": {"pure": 43.2, "with_defects": 38.8}}, "below_which_half_of_the_heat_is_carried_by_relaxation_times_at_300_K": {"frequency_THz": {"pure": 4.1}, "free_path_nm": {"pure": 68}}, "mean_scattering_rates_of_phonons_at_300_K_per_ns": {"1.5 THz": {"by_the_defects": 0.098, "by_their_mass_alone": 0.00026, "by_their_bonds_alone": 0.098, "in_the_pure_crystal": 12}, "2 THz": {"by_the_defects": 0.34, "by_their_mass_alone": 0.00079, "by_their_bonds_alone": 0.34, "in_the_pure_crystal": 22}, "3 THz": {"by_the_defects": 2.3, "by_their_mass_alone": 0.0038, "by_their_bonds_alone": 2.3, "in_the_pure_crystal": 47}, "4 THz": {"by_the_defects": 11, "by_their_mass_alone": 0.011, "by_their_bonds_alone": 11, "in_the_pure_crystal": 77}, "6 THz": {"by_the_defects": 24, "by_their_mass_alone": 0.11, "by_their_bonds_alone": 23, "in_the_pure_crystal": 200}, "8 THz": {"by_the_defects": 47, "by_their_mass_alone": 0.83, "by_their_bonds_alone": 33, "in_the_pure_crystal": 260}}}, "lowest_resonance": {"frequency_THz": 8.6}, "the_guest's_neighbours": [{"to": "2 Ge", "distance_Å": 2.02, "stretching_constant_eV_per_Å2": 0.8}, {"to": "1 Ge", "distance_Å": 2.07, "stretching_constant_eV_per_Å2": -0.8}, {"to": "1 O", "distance_Å": 2.41, "stretching_constant_eV_per_Å2": 5.8}], "O's_neighbours_in_the_pure_crystal": [{"to": "2 Ge", "distance_Å": 1.89, "stretching_constant_eV_per_Å2": 8.7}, {"to": "1 Ge", "distance_Å": 1.91, "stretching_constant_eV_per_Å2": 6.1}], "principal_stiffnesses_against_moving_that_atom_alone_eV_per_Å2": {"F": [5.4, 8.4, 13.7], "O in the pure crystal": [7.6, 22.4, 30.5]}}, "HSE06": {"mean_conductivity_at_300_K_without_free_carriers_W_per_m_K": {"pure": 51.7, "1e17 per cm³": 51.7, "1e18 per cm³": 51.6, "1e19 per cm³": 51.1, "1e20 per cm³": 47.2, "1e21 per cm³": 31.2}, "defects_per_cm3_that_lower_it_by": {"a tenth": 1.2e+20, "half": "over 1e21"}, "with_1e20_defects_per_cm3": {"fall_at_300_K_percent": 8.7, "added_thermal_resistivity_at_300_K_m_K_per_kW": 1.8, "conductivity_at_300_K_with_part_of_the_scattering_W_per_m_K": {"the change of mass alone": 51.5, "the change of the bonds alone": 47.5}, "other_conductivities_W_per_m_K": {"across c, at 300 K": {"pure": 43.1, "with_defects": 39.6}, "along c, at 300 K": {"pure": 68.7, "with_defects": 62.3}, "at 200 K": {"pure": 91.6, "with_defects": 78.6}, "at 400 K": {"pure": 35.8, "with_defects": 33.6}, "at 600 K": {"pure": 22.4, "with_defects": 21.6}, "with boundaries that limit free paths to 20 nm, at 300 K": {"pure": 15.3, "with_defects": 14.2}, "with boundaries that limit free paths to 100 nm, at 300 K": {"pure": 27.9, "with_defects": 25.3}, "with boundaries that limit free paths to 1000 nm, at 300 K": {"pure": 42.1, "with_defects": 38.0}}, "below_which_half_of_the_heat_is_carried_by_relaxation_times_at_300_K": {"frequency_THz": {"pure": 4.1}, "free_path_nm": {"pure": 66}}, "mean_scattering_rates_of_phonons_at_300_K_per_ns": {"1.5 THz": {"by_the_defects": 0.1, "by_their_mass_alone": 0.00025, "by_their_bonds_alone": 0.1, "in_the_pure_crystal": 13}, "2 THz": {"by_the_defects": 0.36, "by_their_mass_alone": 0.00078, "by_their_bonds_alone": 0.36, "in_the_pure_crystal": 22}, "3 THz": {"by_the_defects": 2.4, "by_their_mass_alone": 0.0037, "by_their_bonds_alone": 2.4, "in_the_pure_crystal": 49}, "4 THz": {"by_the_defects": 11, "by_their_mass_alone": 0.01, "by_their_bonds_alone": 11, "in_the_pure_crystal": 82}, "6 THz": {"by_the_defects": 24, "by_their_mass_alone": 0.084, "by_their_bonds_alone": 23, "in_the_pure_crystal": 220}, "8 THz": {"by_the_defects": 47, "by_their_mass_alone": 0.75, "by_their_bonds_alone": 33, "in_the_pure_crystal": 270}}}, "lowest_resonance": {"frequency_THz": 8.7}, "the_guest's_neighbours": [{"to": "2 Ge", "distance_Å": 2.01, "stretching_constant_eV_per_Å2": 0.9}, {"to": "1 Ge", "distance_Å": 2.07, "stretching_constant_eV_per_Å2": -1.2}, {"to": "1 O", "distance_Å": 2.4, "stretching_constant_eV_per_Å2": 6.0}], "O's_neighbours_in_the_pure_crystal": [{"to": "2 Ge", "distance_Å": 1.88, "stretching_constant_eV_per_Å2": 8.5}, {"to": "1 Ge", "distance_Å": 1.91, "stretching_constant_eV_per_Å2": 5.4}], "principal_stiffnesses_against_moving_that_atom_alone_eV_per_Å2": {"F": [5.5, 8.8, 13.9], "O in the pure crystal": [7.9, 22.5, 30.4]}}, "PBEsol": {"mean_conductivity_at_300_K_without_free_carriers_W_per_m_K": {"pure": 44.9, "1e17 per cm³": 44.9, "1e18 per cm³": 44.8, "1e19 per cm³": 44.5, "1e20 per cm³": 41.4, "1e21 per cm³": 28.2}, "defects_per_cm3_that_lower_it_by": {"a tenth": 1.4e+20, "half": "over 1e21"}, "with_1e20_defects_per_cm3": {"fall_at_300_K_percent": 7.7, "added_thermal_resistivity_at_300_K_m_K_per_kW": 1.9, "conductivity_at_300_K_with_part_of_the_scattering_W_per_m_K": {"the change of mass alone": 44.8, "the change of the bonds alone": 41.7}, "other_conductivities_W_per_m_K": {"across c, at 300 K": {"pure": 37.7, "with_defects": 34.9}, "along c, at 300 K": {"pure": 59.1, "with_defects": 54.3}, "at 200 K": {"pure": 78.8, "with_defects": 68.7}, "at 400 K": {"pure": 31.2, "with_defects": 29.5}, "at 600 K": {"pure": 19.5, "with_defects": 18.8}, "with boundaries that limit free paths to 20 nm, at 300 K": {"pure": 13.9, "with_defects": 13.1}, "with boundaries that limit free paths to 100 nm, at 300 K": {"pure": 25.1, "with_defects": 23.0}, "with boundaries that limit free paths to 1000 nm, at 300 K": {"pure": 37.1, "with_defects": 33.9}}, "below_which_half_of_the_heat_is_carried_by_relaxation_times_at_300_K": {"frequency_THz": {"pure": 4.0}, "free_path_nm": {"pure": 59}}, "mean_scattering_rates_of_phonons_at_300_K_per_ns": {"1.5 THz": {"by_the_defects": 0.1, "by_their_mass_alone": 0.00032, "by_their_bonds_alone": 0.1, "in_the_pure_crystal": 17}, "2 THz": {"by_the_defects": 0.37, "by_their_mass_alone": 0.00099, "by_their_bonds_alone": 0.37, "in_the_pure_crystal": 29}, "3 THz": {"by_the_defects": 2.5, "by_their_mass_alone": 0.0047, "by_their_bonds_alone": 2.6, "in_the_pure_crystal": 55}, "4 THz": {"by_the_defects": 12, "by_their_mass_alone": 0.013, "by_their_bonds_alone": 12, "in_the_pure_crystal": 94}, "6 THz": {"by_the_defects": 27, "by_their_mass_alone": 0.3, "by_their_bonds_alone": 23, "in_the_pure_crystal": 220}, "8 THz": {"by_the_defects": 49, "by_their_mass_alone": 3.9, "by_their_bonds_alone": 37, "in_the_pure_crystal": 240}}}, "lowest_resonance": {"frequency_THz": 7.9}, "the_guest's_neighbours": [{"to": "2 Ge", "distance_Å": 2.03, "stretching_constant_eV_per_Å2": 1.3}, {"to": "1 Ge", "distance_Å": 2.08, "stretching_constant_eV_per_Å2": -0.5}, {"to": "1 O", "distance_Å": 2.42, "stretching_constant_eV_per_Å2": 5.2}], "O's_neighbours_in_the_pure_crystal": [{"to": "2 Ge", "distance_Å": 1.9, "stretching_constant_eV_per_Å2": 8.0}, {"to": "1 Ge", "distance_Å": 1.93, "stretching_constant_eV_per_Å2": 5.4}, {"to": "1 O", "distance_Å": 2.44, "stretching_constant_eV_per_Å2": 6.6}], "principal_stiffnesses_against_moving_that_atom_alone_eV_per_Å2": {"F": [4.6, 8.1, 13.0], "O in the pure crystal": [6.3, 20.3, 27.6]}}}, "agreement": "At 300 K, 1e20 of these defects per cm³ lower the mean conductivity by 9% in r²SCAN, 8.7% in HSE06 and 7.7% in PBEsol. So the methods agree closely on the added resistivity, whose largest value is 1.02 times the smallest. Beside that of the O that it replaces, the guest's mean stiffness is 55% lower in r²SCAN, 54% lower in HSE06 and 53% lower in PBEsol. In every method the change of the bonds alone scatters more than that of mass. The lowest resonance is at 8.6 THz in r²SCAN, 8.7 THz in HSE06 and 7.9 THz in PBEsol.", "structure": {"host": {"cell_in_Å": {"r²SCAN": {"a": 4.421, "c": 2.888}, "HSE06": {"a": 4.417, "c": 2.879}, "PBEsol": {"a": 4.449, "c": 2.909}}, "sites_in_r²SCAN": [["Ge", "2a", 0.0, 0.0, 0.0], ["O", "4f", 0.3057, 0.3057, 0.0]], "starting_structure": "a measured one from the Crystallography Open Database"}, "the_guest's_place_in_r²SCAN_as_fractions_of_the_cell": [0.304, 0.304, 0.0], "nearby_atoms_in_r²SCAN_in_Å_from_the_guest_with_x_along_a_and_y_in_the_plane_of_a_and_b": [["F", 0.0, 0.0, 0.0], ["Ge", 0.94, 0.94, 1.52], ["Ge", 0.94, 0.94, -1.52], ["Ge", -1.46, -1.46, 0.0], ["O", 1.7, 1.7, 0.0], ["O", -0.48, -2.18, 1.42], ["O", -2.18, -0.48, 1.42], ["O", -0.48, -2.18, -1.42], ["O", -2.18, -0.48, -1.42], ["O", -0.47, 2.19, 1.44], ["O", 2.19, -0.47, 1.44], ["O", -0.47, 2.19, -1.44], ["O", 2.19, -0.47, -1.44], ["O", 0.02, 0.02, 2.88], ["O", 0.02, 0.02, -2.88], ["O", 1.73, -2.69, 0.0], ["O", -2.69, 1.73, 0.0]]}, "notes": {"on all the methods": ["These values are for this defect alone, spread at random, with no clusters or precipitates. The higher concentrations may be far more than the crystal can dissolve.", "A charged defect comes with free carriers or with other defects that balance its charge, and their own scattering is left out, as is any heat that carriers conduct. For a shallow dopant, the free carriers can scatter more than the dopant does.", "The charge's pull on the ions is included only within the supercell. In 16 tests in r²SCAN, carrying it on to 11 Å by Coulomb's law typically raised the added resistivity by about 10% (from −4 to +21%), so it's probably a little low here, unless other charges screen that pull. The rates at the lowest frequencies typically rose by half, and at most nearly threefold, while some others fell. In 56 more tests it moved the lowest resonance by over 10% in about a tenth, and at most by a factor of two.", "Spin–orbit coupling is left out.", "In r²SCAN, the added resistivity at 1e20 per cm³ changes by 1.3% without the finest mesh of wavevectors, by relaxation times, and by 4% if the second neighbours' own force constants come from the strain alone.", "The pure crystal's own force constants and scattering rates were calculated once beforehand, in 280 core-hours, which the runs below leave out.", "VASP prints its BRMIX warning once in a charged cell's first, rough run, since that starts from neutral atoms' density. That one is harmless."]}, "run_times": ["r²SCAN relaxation in VASP (72 atoms): 324 s on 16 vCPUs (AMD EPYC).", "r²SCAN force constants in VASP (72 atoms): 1,539 s on 16 vCPUs (AMD EPYC).", "the change in the force constants, and the supercell's stability, 4 runs: 2 s each on 4 vCPUs (AMD EPYC, Intel Xeon).", "r²SCAN relaxation in VASP (192 atoms): 804 s on 32 vCPUs (AMD EPYC).", "r²SCAN force constants in VASP, 3 runs (192 atoms): 1,423 to 1,681 s each on 32 vCPUs (AMD EPYC).", "the change in the force constants, matched between the supercells, 3 runs: 2 s each on 4 vCPUs (AMD EPYC, Intel Xeon).", "the T-matrix, and the Boltzmann equation in phono3py, 3 runs: 187 to 262 s each on 16 vCPUs (AMD EPYC, Intel Xeon).", "the scattering's phase shifts, for any resonances, 3 runs: 58 to 88 s each on 16 vCPUs (AMD EPYC, Intel Xeon).", "HSE06 relaxation in VASP (72 atoms): 515 s on 16 vCPUs (AMD EPYC).", "HSE06 force constants in VASP (72 atoms): 2,611 s on 16 vCPUs (AMD EPYC).", "PBEsol relaxation in VASP (72 atoms): 77 s on 16 vCPUs (AMD EPYC).", "PBEsol force constants in VASP (72 atoms): 631 s on 16 vCPUs (Intel Xeon)."]}